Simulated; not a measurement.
{"formula": "Rb2NaBAs2", "space_group": "C2/m", "property": "orbital make-up of the electronic states", "method": {"name": "r²SCAN+rVV10, with Löwdin's projections of the states", "program": "our DFT code", "known_error": "In our tests on 61 crystals, our DFT code and VASP agreed within 0.05 eV on a centre and 1 point on a share nine times in ten, but another choice of orbitals often changes a share by 10 to 60% of itself, and typically moves a centre by 0.1 eV, or by 0.3 for an early metal's d and 0.7 for a metal's p."}, "notes": ["Our DFT code projects the states on free atoms' orbitals, made orthogonal by Löwdin's method, and our own script averages over energy, so counts and shares are approximate.", "A shell's centre is the mean energy of the middle 80% of its filled states, over all its element's atoms, and its marks are the means around their 10% and 90% points. Its count includes its share of the bonds, so a formally empty shell has one too.", "Energies are from the valence-band top, and states are counted down to −17 eV. A shell may have gaps between its marks, so its centre is a mean and needn't be a level. Weight in a distant band can pull a mark far out, and the centre too.", "The shares of the highest filled and the lowest empty state are means over any states that are degenerate with them. Those within 0.3 eV can differ, since a flatter band nearby can outweigh that state.", "These states are calculated without spin–orbit coupling, which would split Rb 4p.", "The remaining notes are on the crystal's structure and ground state.", "The gap in r²SCAN+rVV10 is typically 20 to 30% too narrow, by our tests."], "caution": "Some of these results are doubtful; see the notes after them.", "structure": {"cell": {"a": 12.77, "b": 5.239, "c": 12.745, "beta": 120.02}, "sites": [["Rb", "4i", 0.3222, 0, 0.4061], ["Rb", "4i", 0.4904, 0, 0.8268], ["Na", "4i", 0.2067, 0, 0.8706], ["B", "2a", 0, 0, 0], ["B", "2c", 0, 0, 0.5], ["As", "4i", 0.0215, 0, 0.3653], ["As", "4i", 0.169, 0, 0.0863]], "relaxed_in": "r²SCAN+rVV10", "starting_structure": "a calculated one from the Alexandria database"}, "values": {"filled_shells": {"Rb 4p": {"electrons_per_atom": 6.0, "centre_eV": -11.62, "lower_mark_eV": -11.9, "upper_mark_eV": -11.2}, "B 2p": {"electrons_per_atom": 2.5, "centre_eV": null, "lower_mark_eV": null, "upper_mark_eV": -1.7}, "As 4s": {"electrons_per_atom": 1.6, "centre_eV": -9.79, "lower_mark_eV": -11.6, "upper_mark_eV": -4.2}, "As 4p": {"electrons_per_atom": 4.2, "centre_eV": -1.7, "lower_mark_eV": -4.2, "upper_mark_eV": -0.3}}, "shares_within_0.3_eV_of_the_valence_band_top_percent": {"As 4p": 95, "the rest": 5}, "shares_within_0.3_eV_of_the_conduction_band_bottom_percent": {"B 2p": 37, "As 4p": 11, "As 4s": 5, "the rest": 47}, "shares_of_the_highest_filled_state_percent": {"As 4p": 97, "the rest": 3}, "shares_of_the_lowest_empty_state_percent": {"As 4s": 25, "the rest": 75}}, "ground_state": {"method": "r²SCAN+rVV10", "program": "our DFT code", "energy_above_hull_meV_per_atom": 18, "magnetic_order": "none"}, "notes_on_the_results": {"notes": ["Part of B 2p lies far down, among the s bands, which pull its lower mark down to −10.3 eV, and can pull its centre too, which comes out at −3.70 eV, so neither is given as a value.", "The highest energy at which Rb 4p holds most of the states is −11.26 eV, with no empty range between that and the next filled states.", "The rest of the states lies in shells that aren't named, such as most elements' outer s, or in no orbital, as between the atoms. At the conduction-band bottom it is so large that the named shells are a poor description. Most metals' empty p shells aren't projected on, so their neighbours' counts and shares take in part of that weight."]}, "run_times": {"this_property": ["Our DFT code, r²SCAN+rVV10 single point with density of states (12 atoms, 6×6×6 k-mesh, 12×12×12 k-mesh for the density of states): 2.1 min on 16 vCPUs (Intel Xeon)."]}}